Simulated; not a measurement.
{"formula": "C12H14CuN4O4", "space_group": "Fdd2", "property": "magnetic ground state among collinear orders", "method": {"name": "r²SCAN+rVV10", "program": "dft", "known_error": "On insulators without a U in our tests, it told rightly whether a magnet has a net moment or is an antiferromagnet in 124 of 135, missed measured ordered moments by 0.4 μB on average, and gave an order to 9 of 22 that really have none. Its competing phases and elements may have used any of our builds. Put on one zero, their energies agreed within 0.13 meV per atom in nine of ten, but about one magnetic run in fifty ended in another state."}, "notes": ["The moments are spins alone, and a site's is that within a sphere whose radius is about 0.4 of its atom's shortest bond.", "A label such as O2 counts that element's sites, in the structure's order.", "r²SCAN binds monovalent Cu in oxides too weakly against divalent Cu and the metal, by about 0.1 eV for each Cu atom in our test against measurement. So it makes Cu₂O unstable against CuO and Cu, though the real one is stable.", "Without a U, the gap in r²SCAN+rVV10 of a compound with moments on an open d shell can be several times too narrow."], "caution": "Some of these results are doubtful; see the notes after them.", "structure": {"cell": {"a": 22.259, "b": 23.493, "c": 5.023}, "sites": [["Cu", "8a", 0, 0, 0.0058], ["C", "16b", 0.0512, 0.1943, 0.5001], ["C", "16b", 0.0618, 0.151, 0.2898], ["C", "16b", 0.088, 0.4291, 0.3259], ["C", "16b", 0.0929, 0.0941, 0.959], ["C", "16b", 0.1079, 0.1437, 0.1041], ["C", "16b", 0.1247, 0.3159, 0.9862], ["O", "16b", 0.0563, 0.427, 0.1218], ["O", "16b", 0.0768, 0.4617, 0.5246], ["N", "16b", 0.0228, 0.1086, 0.2487], ["N", "16b", 0.0415, 0.0731, 0.0531], ["H", "16b", -0.0131, 0.0973, 0.3667], ["H", "16b", 0.0177, 0.1789, 0.6414], ["H", "16b", 0.035, 0.2343, 0.4138], ["H", "16b", 0.0885, 0.2889, 0.0617], ["H", "16b", 0.0932, 0.2035, 0.6031], ["H", "16b", 0.0948, 0.039, 0.622], ["H", "16b", 0.1048, 0.3477, 0.8557]], "relaxed_in": "r²SCAN+rVV10", "starting_structure": "a measured one from the Crystallography Open Database"}, "values": {"magnetic_order": "antiferromagnetic", "kind_of_order_is_decided_in_this_method": true, "net_moment_μB_per_formula_unit": 0.0, "site_moments_μB": {"Cu": [0.65, -0.65], "O2": [0.07, -0.07], "N2": [0.05, -0.05]}, "list_of_orders": [{"order": "the ground state's order (spins opposed in none of the Cu–Cu pairs at 5.02 Å and all at 8.19 Å)", "energy_meV_per_magnetic_atom": -4.1}, {"order": "spins opposed in all of the Cu–Cu pairs at 5.02 Å and 3/4 at 8.19 Å", "energy_meV_per_magnetic_atom": -3.1}, {"order": "spins opposed in none of the Cu–Cu pairs at 5.02 Å and half at 8.19 Å", "energy_meV_per_magnetic_atom": -2.1}, {"order": "spins opposed in all of the Cu–Cu pairs at 5.02 Å and 1/4 at 8.19 Å", "energy_meV_per_magnetic_atom": -1.0}, {"order": "parallel spins", "energy_meV_per_magnetic_atom": 0}]}, "ground_state": {"method": "r²SCAN+rVV10", "program": "dft", "energy_above_hull_meV_per_atom": 192}, "notes_on_the_results": {"notes": ["By their coarse meshes of k-points, the list's energies can be several meV off.", "Its volume ends 6% smaller than in the measured structure from which it began.", "Spins are parallel out to 5.02 Å, and opposed in all of the Cu–Cu pairs at 8.19 Å and in all at 8.92 Å. The spins form alternating (010) layers, 5.9 Å apart.", "This is the lowest state found from six collinear starts. The list's distances and energies, per Cu, are from rougher runs with fewer k-points, on the structure relaxed from parallel spins. With the full k-points, and relaxed only where that promised a gain, this state lies 4.2 meV per Cu below parallel spins. Relaxing this order promised next to no gain, so its structure is the one to which the parallel start relaxed. The list leaves out the state without moments, which lies at +443."]}}